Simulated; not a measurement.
{"formula": "Ti2I3Br", "space_group": "Pmn2_1", "property": "electric field gradients and quadrupole couplings", "method": {"name": "r²SCAN+U+rVV10 (U = 1.4 eV on Ti)", "program": "dft", "known_error": "In our tests on 74 crystals, none a known magnet or with a U, 83 quadrupole couplings lay typically 10% from the measured ones, but small ones can be far off, and in four salts with nearly degenerate d orbitals Fe's Mössbauer splittings were mostly 1.6 to 3 times too large."}, "notes": ["The gradients are for atoms at rest. Vzz is the tensor's principal value of largest size. A coupling is the size of eQVzz/h, for the isotope's tabulated quadrupole moment Q (Stone, IAEA, INDC(NDS)-0833, 2021). A site's number counts its element's sites in the structure's order.", "Spin–orbit coupling is left out, which can move the gradients at and beside I. In our tests it moved some heavy elements' by next to nothing, and Bi's in Bi₂Se₃ by over half.", "The gradients are those of the magnetic state, whose order, uneven filling of the orbitals or slight distortion can give a site a gradient or an asymmetry that the structure's symmetry forbids. Where it makes a site's atoms differ, the largest is given. An NQR line leaves out the hyperfine field of that order, which would split it.", "The remaining notes are on the crystal's structure and ground state.", "In our tests on five chlorides and bromides, the gap in r²SCAN with a U was up to 1.5 eV too narrow.", "r²SCAN+U+rVV10 can choose the wrong magnetic order, or give one to a crystal that really has none."], "caution": "Some of these results are doubtful; see the notes after them.", "values": {"sites": {"Ti1": {"Vzz_1e21_V_per_m2": 4.14, "asymmetry": 0.22, "isotope": "49Ti", "quadrupole_coupling_size_MHz": 24.7, "highest_NQR_line_MHz": 5.28}, "Ti2": {"Vzz_1e21_V_per_m2": 4.3, "asymmetry": 0.4, "isotope": "49Ti", "quadrupole_coupling_size_MHz": 25.7, "highest_NQR_line_MHz": 5.41}, "I1": {"Vzz_1e21_V_per_m2": -1.78, "asymmetry": 0.61, "isotope": "127I", "quadrupole_coupling_size_MHz": 29.5, "highest_NQR_line_MHz": 8.34}, "I2": {"Vzz_1e21_V_per_m2": 0.3, "asymmetry": 0.7, "isotope": "127I", "quadrupole_coupling_size_MHz": 4.98, "highest_NQR_line_MHz": 1.38}, "I3": {"Vzz_1e21_V_per_m2": 2.33, "asymmetry": 0.81, "isotope": "127I", "quadrupole_coupling_size_MHz": 38.8, "highest_NQR_line_MHz": 10.6}, "Br": {"Vzz_1e21_V_per_m2": -4.07, "asymmetry": 0.68, "Vzz_axis": "at 57° to its shortest bond (to Ti)", "isotope": "79Br", "quadrupole_coupling_size_MHz": 30.4, "highest_NQR_line_MHz": 16.3}}}, "structure": {"cell": {"a": 4.127, "b": 7.118, "c": 13.483}, "sites": [["Ti", "2a", 0, -0.0889, -0.0031], ["Ti", "2a", 0, 0.5788, 0.5], ["I", "2a", 0, 0.251, 0.3705], ["I", "2a", 0, 0.2517, 0.874], ["I", "2a", 0, 0.9204, 0.6216], ["Br", "2a", 0, 0.583, 0.1046]], "relaxed_in": "r²SCAN+U+rVV10 (U = 1.4 eV on Ti)", "starting_structure": "a calculated one, made by putting other elements into a structure from the Materials Project or the Crystallography Open Database and relaxing it with the learned potential PET-OMat"}, "ground_state": {"method": "r²SCAN+U+rVV10", "program": "dft", "energy_above_hull_meV_per_atom": 10, "magnetic_order": "antiferromagnetic"}, "notes_on_the_results": {"notes": ["By Löwdin's projections, Br's p orbital along the axis of Vzz holds 1.86 electrons, and the two across it 1.82 each on average. These counts move charge from anions to cations, so they compare only between sites with like neighbours, and to about 0.03 electron. In our tests an imbalance of under 0.2 electron followed the gradient poorly.", "Where the asymmetry is near 1, Vzz's sign and axis say little.", "The remaining notes are on the crystal's structure and ground state.", "The crystal's relaxation moved far from the starting structure.", "The electrons with a U may settle in several states, and this is the lowest that a search found in this cell."]}, "run_times": {"this_property": ["r²SCAN+U+rVV10 single point with electric field gradients (12 atoms, 96 k-points, spin-polarised): 87 s on 16 vCPUs (Intel Xeon).", "r²SCAN+U+rVV10 single point (12 atoms, 96 k-points, spin-polarised): 94 s on 16 vCPUs (Intel Xeon).", "Together these used 48 vCPU-minutes."]}}